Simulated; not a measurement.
{"formula": "Ti5CuSb3", "space_group": "P6_3/mcm", "property": "surface energy and work function", "of": {"face": "(0 0 0 1)", "terminations": ["Ti2Cu, with Ti3Sb3 at 1.37 Å beneath it as cut", "Ti3Sb3, with Ti2Cu at 1.37 Å beneath it as cut"]}, "method": {"name": "r²SCAN on a slab", "program": "dft", "known_error": "In our r²SCAN tests, work functions were 0.2 eV too low on average and up to 0.7 (37 faces of 16 crystals), and five elements' mean surface energies within 21% of measurement; compounds' are untested."}, "notes": ["The surface stress is rough: in our test on one face of a metal, it went from 0.8 to 1.9 N/m with the mesh and the thickness.", "The cut breaks 24.4 Ti–Ti (2.74 to 3.50 Å), 20.9 Ti–Sb (2.88 to 2.90 Å), 5.2 Ti–Cu (2.57 Å) and 1.7 Cu–Cu (2.74 Å) bonds per nm², for the two new faces together.", "The slab's two sides differ, so its energy and stress are their means, and any pair of numbers is in the order of the terminations.", "The slab is bare and stoichiometric. A learned potential (PET-OMat) chose its cut and starting positions, from which r²SCAN relaxed it, with its middle held. A reconstruction may have been missed, and no other thickness was tried.", "The values leave out spin–orbit coupling."], "structure": {"cell": {"a": 8.145, "c": 5.476}, "sites": [["Ti", "4d", "1/3", "2/3", 0], ["Ti", "6g", 0.2671, 0, 0.25], ["Cu", "2b", 0, 0, 0], ["Sb", "6g", 0.617, 0, 0.25]], "relaxed_in": "r²SCAN", "starting_structure": "a calculated one from the Materials Project", "slab": {"atoms": 36, "thickness_A": 11.0, "surface_cell": {"a": 8.15, "b": 8.15, "gamma": 120.0}}}, "values": {"mean_surface_energy_J_per_m2": 1.46, "work_function_eV": [3.21, 4.05], "mean_tensile_surface_stress_averaged_over_directions_N_per_m": 1.6, "outer_atoms_move_out_from_slab_middle_A": [{"Ti": -0.2, "Cu": -0.3}, {"Ti": -0.21, "Sb": 0.15}]}, "ground_state": {"method": "r²SCAN", "program": "dft", "energy_above_hull_meV_per_atom": 0, "magnetic_order": "none"}, "notes_on_the_results": {"notes": ["Another cut of this face gives 1.43 J/m²."]}, "run_times": {"this_property": ["The learned potential PET-OMat, first guess at the structure, which DFT may not use (18 atoms): 7 s on 4 vCPUs (AMD EPYC).", "The learned potential PET-OMat, screening and relaxations of candidate slabs, 3 runs (at most 112 atoms): from 54 s (1 face) to 2.6 min (11 faces) on 16 vCPUs, summing to 5.4 min.", "r²SCAN relaxation in a fixed cell (36 atoms, 35 k-points, cell with vacuum, 4 steps): 83 s on 4 vCPUs (AMD EPYC 9R45).", "r²SCAN single point, 2 runs (36 atoms): 4 s (70 k-points, cell with vacuum) and 5 s (336 k-points) on one H100 GPU.", "r²SCAN single point (18 atoms, 700 k-points): 10 min on 4 vCPUs (AMD EPYC 7R43).", "r²SCAN relaxation in a fixed cell, 3 runs (cell with vacuum): from 45 s (36 atoms, 25 k-points, 5 steps) to 15 min (108 atoms, 12 k-points, 10 steps) on 16 vCPUs (Intel Xeon), summing to 23 min.", "r²SCAN relaxation in a fixed cell (108 atoms, 12 k-points, cell with vacuum, 7 steps): 13 s on one H100 GPU.", "r²SCAN single point, 6 runs: from 31 s (18 atoms, 588 k-points) to 4.8 min (72 atoms, 28 k-points, cell with vacuum) on 16 vCPUs, summing to 17 min.", "Together these used 13 vCPU-hours and 23 s of an H100.", "These runs were for 5 cuts of its faces together."]}}